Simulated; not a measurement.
{"formula": "SrCaCr(PO4)2", "space_group": "P-1", "property": "electric field gradients and quadrupole couplings", "method": {"name": "r²SCAN+U (U = 1 eV on Cr)", "program": "dft", "known_error": "In our tests on 74 crystals, none a known magnet or with a U, 83 quadrupole couplings lay typically 10% from the measured ones, but small ones can be far off, and in four salts with nearly degenerate d orbitals Fe's Mössbauer splittings were mostly 1.6 to 3 times too large."}, "notes": ["The gradients are for atoms at rest. Vzz is the tensor's principal value of largest size. A coupling is the size of eQVzz/h, for the isotope's tabulated quadrupole moment Q (Stone, IAEA, INDC(NDS)-0833, 2021). A site's number counts its element's sites in the structure's order.", "The gradients are those of the magnetic state, whose order, uneven filling of the orbitals or slight distortion can give a site a gradient or an asymmetry that the structure's symmetry forbids. Where it makes a site's atoms differ, the largest is given. An NQR line leaves out the hyperfine field of that order, which would split it.", "The remaining notes are on the crystal's structure and ground state.", "In our tests on oxides, the gap in r²SCAN with a U missed measured ones by 0.5 eV on average, and was about as often too wide as too narrow.", "r²SCAN+U can choose the wrong magnetic order, or give one to a crystal that really has none."], "caution": "The crystal's structure or ground state is in some doubt; see the notes after the results.", "values": {"sites": {"Sr": {"Vzz_1e21_V_per_m2": 3.11, "asymmetry": 0.56, "isotope": "87Sr", "quadrupole_coupling_size_MHz": 23.0, "highest_NQR_line_MHz": 3.73}, "Ca": {"Vzz_1e21_V_per_m2": -1.58, "asymmetry": 0.34, "isotope": "43Ca", "quadrupole_coupling_size_MHz": 1.55, "highest_NQR_line_MHz": 0.329}, "Cr": {"Vzz_1e21_V_per_m2": -1.63, "asymmetry": 0.52, "isotope": "53Cr", "quadrupole_coupling_size_MHz": 5.92, "highest_NQR_line_MHz": 3.09}, "P1": {"Vzz_1e21_V_per_m2": 2.21, "asymmetry": 0.23}, "P2": {"Vzz_1e21_V_per_m2": -2.67, "asymmetry": 0.52}, "O1": {"Vzz_1e21_V_per_m2": 9.21, "asymmetry": 0.44, "Vzz_axis": "towards a neighbouring P", "isotope": "17O", "quadrupole_coupling_size_MHz": 5.7, "highest_NQR_line_MHz": 1.65}, "O2": {"Vzz_1e21_V_per_m2": 8.48, "asymmetry": 0.11, "Vzz_axis": "towards a neighbouring P", "isotope": "17O", "quadrupole_coupling_size_MHz": 5.25, "highest_NQR_line_MHz": 1.57}, "O3": {"Vzz_1e21_V_per_m2": 9.28, "asymmetry": 0.06, "Vzz_axis": "towards a neighbouring P", "isotope": "17O", "quadrupole_coupling_size_MHz": 5.74, "highest_NQR_line_MHz": 1.72}, "O4": {"Vzz_1e21_V_per_m2": 9.0, "asymmetry": 0.45, "Vzz_axis": "towards a neighbouring P", "isotope": "17O", "quadrupole_coupling_size_MHz": 5.57, "highest_NQR_line_MHz": 1.61}, "O5": {"Vzz_1e21_V_per_m2": 8.12, "asymmetry": 0.18, "Vzz_axis": "towards a neighbouring P", "isotope": "17O", "quadrupole_coupling_size_MHz": 5.03, "highest_NQR_line_MHz": 1.5}, "O6": {"Vzz_1e21_V_per_m2": 8.16, "asymmetry": 0.15, "Vzz_axis": "towards a neighbouring P", "isotope": "17O", "quadrupole_coupling_size_MHz": 5.05, "highest_NQR_line_MHz": 1.51}, "O7": {"Vzz_1e21_V_per_m2": 8.09, "asymmetry": 0.59, "Vzz_axis": "towards a neighbouring P", "isotope": "17O", "quadrupole_coupling_size_MHz": 5.01, "highest_NQR_line_MHz": 1.42}, "O8": {"Vzz_1e21_V_per_m2": 8.47, "asymmetry": 0.13, "Vzz_axis": "towards a neighbouring P", "isotope": "17O", "quadrupole_coupling_size_MHz": 5.24, "highest_NQR_line_MHz": 1.57}}}, "structure": {"cell": {"a": 5.87, "b": 6.677, "c": 9.322, "alpha": 107.83, "beta": 105.42, "gamma": 95.33}, "sites": [["Sr", "2i", 0.1939, 0.1989, 0.4257], ["Ca", "2i", 0.4665, 0.5813, 0.8282], ["Cr", "2i", 0.1373, 0.8469, 0.037], ["P", "2i", 0.131, 0.5914, 0.2738], ["P", "2i", 0.3622, 0.0273, 0.7886], ["O", "2i", 0.1086, 0.4063, 0.117], ["O", "2i", 0.0704, 0.4552, 0.658], ["O", "2i", 0.1859, 0.9081, 0.8465], ["O", "2i", 0.1184, 0.8, 0.2374], ["O", "2i", 0.2413, 1.0032, 0.6181], ["O", "2i", 0.381, 0.5931, 0.3827], ["O", "2i", 0.4152, 0.0883, 0.1961], ["O", "2i", 0.4594, 0.2632, 0.8994]], "relaxed_in": "r²SCAN+U (U = 1 eV on Cr)", "starting_structure": "a calculated one from the Materials Project"}, "ground_state": {"method": "r²SCAN+U", "program": "dft", "energy_above_hull_meV_per_atom": 34, "magnetic_order": "antiferromagnetic"}, "notes_on_the_results": {"notes": ["By Löwdin's projections, O1's p orbital along the axis of Vzz holds 1.56 electrons, and the two across it 1.78 each on average; O3's p orbital along the axis of Vzz holds 1.56 electrons, and the two across it 1.78 each on average; O4's p orbital along the axis of Vzz holds 1.55 electrons, and the two across it 1.78 each on average. These counts move charge from anions to cations, so they compare only between sites with like neighbours, and to about 0.03 electron. In our tests such counts followed large changes of a gradient, but not always those of about 10%.", "The remaining notes are on the crystal's structure and ground state.", "The electrons with a U may settle in several states, and this is the lowest that a search found in this cell."]}, "run_times": {"this_property": ["r²SCAN+U single point with electric field gradients (26 atoms, 140 k-points, spin-polarised): 2.0 min on 16 vCPUs (AMD EPYC).", "r²SCAN+U single point (26 atoms, 140 k-points, spin-polarised): 2.2 min on 16 vCPUs (AMD EPYC).", "Together these used 68 vCPU-minutes."]}}